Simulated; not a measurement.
{"formula": "BaPbSe2", "space_group": "Pmm2", "property": "Bader charges", "method": {"name": "r²SCAN+rVV10, with Bader's analysis of the density", "program": "our DFT code", "known_error": "In our tests on over 100 crystals, our DFT code's and VASP's mean charges of an element differed by 0.01 e in the median, and by about 0.3 e at most, in perchlorates, where our DFT code's match a calculation with all the electrons."}, "notes": ["Sites are numbered by element in the order of the structure's list, and are given only where an element's atoms differ by 0.05 e or more.", "A Bader charge is not an oxidation state: in a salt it's usually smaller, and in an alloy it also counts how the atoms share the space.", "Our own script averages the atoms' charges, and gives any maximum of the density on a bond between two like atoms of a non-metal or metalloid to those atoms.", "The values leave out spin–orbit coupling.", "The remaining notes are on the crystal's structure and ground state.", "Without spin–orbit coupling, the gap in r²SCAN+rVV10 of a compound of Pb, Bi or Po can be far wider than the real one, as it is in PbTe and Bi₂Te₃.", "With spin–orbit coupling a gap in r²SCAN+rVV10 is usually too narrow, so it needn't be nearer the real one than the gap without."], "values": {"mean_charges_e": {"Ba": 1.43, "Pb": 0.91, "Se": -1.17}, "charges_of_unlike_sites_e": {"Se1": -1.09, "Se2": -1.26}, "mean_basin_volumes_Å3": {"Ba": 27.0, "Pb": 28.9, "Se": 37.9}}, "structure": {"cell": {"a": 4.498, "b": 6.378, "c": 4.591}, "sites": [["Ba", "1a", 0, 0, 0], ["Pb", "1d", 0.5, 0.5, 0.4778], ["Se", "1b", 0, 0.5, 0.0553], ["Se", "1c", 0.5, 0, 0.4985]], "relaxed_in": "r²SCAN+rVV10", "starting_structure": "a calculated one from the Alexandria database"}, "ground_state": {"method": "r²SCAN+rVV10", "program": "our DFT code", "energy_above_hull_meV_per_atom": 25, "magnetic_order": "none"}, "run_times": {"this_property": ["Our DFT code, r²SCAN+rVV10 single point with Bader charges (4 atoms, 280 k-points): 25 s on 4 vCPUs (Intel Xeon)."]}}